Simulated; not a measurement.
{"formula": "CuAlSe2", "space_group": "I-42d", "property": "the gap, split-off energies, and Rashba and valley splittings of an insulator", "method": {"name": "a study of the band edges with spin–orbit coupling, starting from the crystal as relaxed in r²SCAN", "program": "dft", "settings": {"functional": "r2SCAN"}, "run_in": "r²SCAN with spin–orbit coupling", "as_run": ["The DFT code calculated the crystal again in r²SCAN with spin–orbit coupling, self-consistently and with no atom moved."], "in_general": "The DFT code finds the band edges self-consistently with spin–orbit coupling, on the ground state's structure. A Rashba or other linear coefficient is half the slope at which the spins' branches part, from where time reversal joins them. In r²SCAN, split-off energies lie typically 5% under the measurements in Carrier and Wei (arXiv:cond-mat/0403409). One giant Rashba splitting matches Sakano's photoemission (arXiv:1205.3005). The gaps are too narrow. The DFT code gives the levels and spins. Our own scripts take their differences and slopes, and take the crystal field out of a split-off energy by Hopfield's model."}, "notes": ["The DFT code calculated the crystal again in r²SCAN with spin–orbit coupling, self-consistently and with no atom moved."], "values": {"band_gap_with_spin–orbit_coupling_in_r²SCAN_in_eV": 1.48, "split-off_energy_of_the_valence_edge_in_r²SCAN_in_eV": 0.096, "spin_splitting_at_the_valence_edge_in_r²SCAN_in_meV": 5, "linear_coefficient_of_the_valence_edge's_spin_splitting_in_r²SCAN_in_eV_Å": 0.14, "share_of_Rashba's_pattern_in_the_valence_edge's_spins_in_r²SCAN_in_%": 0, "share_of_the_valence_edge's_spins_on_one_axis_in_r²SCAN_in_%": 50, "overall_share_of_the_valence_edge's_spins_on_one_axis_in_r²SCAN_in_%": 50, "split-off_energy_of_the_conduction_edge_in_r²SCAN_in_eV": null, "spin_splitting_at_the_conduction_edge_in_r²SCAN_in_meV": 0, "linear_coefficient_of_the_conduction_edge's_spin_splitting_in_r²SCAN_in_eV_Å": 0.02, "share_of_Rashba's_pattern_in_the_conduction_edge's_spins_in_r²SCAN_in_%": 0, "share_of_the_conduction_edge's_spins_on_one_axis_in_r²SCAN_in_%": null, "overall_share_of_the_conduction_edge's_spins_on_one_axis_in_r²SCAN_in_%": null, "valley_splitting_of_the_valence_edge_in_r²SCAN_in_meV": 0}, "structure": {"cell": {"a": 5.595, "c": 11.049}, "sites": [["Cu", "4a", 0, 0, 0], ["Al", "4b", 0, 0, 0.5], ["Se", "8d", 0.2526, 0.25, 0.125]], "relaxed_in": "r²SCAN", "starting_structure": "a measured one from the Crystallography Open Database"}, "notes_on_the_results": {"notes": ["Band gap with the coupling: 1.48 eV, indirect, from a point near k = (0.01, 0.01, 0) to Γ, against 1.50 eV without it. At the conduction edge's k-point the direct gap is only 1.0 meV wider. Here k is in the reciprocal axes of the conventional cell.", "Without the coupling, the valence edge at Γ has three levels within 146 meV. With it, the second pair of levels there lies 125 meV lower than the first, and the third 200 meV lower. That fits one threefold level which the crystal field has split, with a split-off energy of 96 meV, though the levels' orbitals weren't examined.", "Without the coupling, the conduction edge isn't a threefold level that lies clear of the other bands, so it gets no split-off energy.", "Spins at the valence edge: the band's two branches lie 4.7 meV apart. The edge lies 0.017 Å⁻¹ from Γ, where time reversal makes them meet, and 1.0 meV higher than the band there. Near Γ they part by 2αk, with a linear coefficient α of 0.14 eV Å across [0 0 1] and next to nothing along it. The spins turn the opposite way to k as k goes round the point, in Dresselhaus's pattern. Their component along any one axis makes up at most 50% of their squared length, with each direction of k weighted by its splitting squared. By the same measure, Rashba's pattern makes up 0%.", "Spins at the conduction edge: the band's two branches lie within 1 meV of each other. Near Γ they have no splitting that is linear in k, or one with a coefficient under 0.05 eV Å."]}, "run_times": {"this_calculation": ["r²SCAN+SOC single point with band energies (8 atoms, 75 k-points, with a search for the band edges over many further k-points): 34 s on 16 vCPUs (AMD EPYC)."]}}